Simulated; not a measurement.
{"formula": "Sr2GaNbO6", "space_group": "Fm-3m", "property": "band gap under pressure", "method": {"name": "r²SCAN, from cells of slightly less and more volume with the shape and atoms relaxed, at 0 K", "program": "dft", "known_error": "In our tests of r²SCAN on nine mostly stiff crystals without moments, the gap's dE/d ln V was on average 1.0 eV from the measured one and its dE/dP 7 meV per GPa, though a soft crystal's error per GPa can be many times that."}, "notes": ["The remaining notes are on the crystal's structure and ground state.", "In a wide-gap oxide of Ti, V, Nb, Ta, Mo or W, the gap in r²SCAN is typically 0 to 15% below the measured edge of absorption, by our tests."], "structure": {"cell": {"a": 7.893}, "sites": [["Sr", "8c", 0.25, 0.25, 0.25], ["Ga", "4a", 0, 0, 0], ["Nb", "4b", 0.5, 0.5, 0.5], ["O", "24e", 0.2497, 0, 0]], "relaxed_in": "r²SCAN", "starting_structure": "a calculated one from the Materials Project"}, "values": {"gap_slope_with_pressure_meV_per_GPa": 15.0, "gap_slope_with_log_volume_eV": -2.69, "least_direct_gap_slope_with_log_volume_eV": -2.69, "hydrostatic_bulk_modulus_GPa": 180}, "ground_state": {"method": "r²SCAN", "program": "dft", "energy_above_hull_meV_per_atom": 0, "band_gap_eV": 3.81, "magnetic_order": "none"}, "notes_on_the_results": {"notes": ["With 2% less and more volume (steps of 0.02 in ln V), and the shape and atoms relaxed, the pressure changes by +3.76 and −3.43 GPa, which is a bulk modulus of 180 GPa.", "The r²SCAN gap changes by +54 meV when squeezed and by −53 meV when stretched, so dE/d ln V is −2.69 eV and dE/dP is 15.0 meV per GPa.", "The gap stays direct, so the least direct gap has nearly the same slope."]}, "run_times": {"this_property": ["r²SCAN relaxation in a fixed cell, 3 runs (10 atoms, 7×7×7 k-mesh): from 12 s (1 step) to 19 s (3 steps) on 4 vCPUs (Intel Xeon), summing to 50 s.", "r²SCAN single point with band energies, 3 runs (10 atoms, 4×4×4 k-mesh): from 7 s to 10 s (both of those: bands at 20 k-points) on 4 vCPUs (Intel Xeon), summing to 24 s.", "Together these used 4.9 vCPU-minutes."]}}